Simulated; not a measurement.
{"formula": "BaInIrO6", "space_group": "P312", "property": "Bader charges", "method": {"name": "r²SCAN, with Bader's analysis of the density", "program": "our DFT code", "known_error": "In our tests on over 100 crystals, our DFT code's and VASP's mean charges of an element differed by 0.01 e in the median, and by about 0.3 e at most, in perchlorates, where our DFT code's match a calculation with all the electrons."}, "notes": ["A Bader charge is not an oxidation state: in a salt it's usually smaller, and in an alloy it also counts how the atoms share the space.", "Our own script averages the atoms' charges, and gives any maximum of the density on a bond between two like atoms of a non-metal or metalloid to those atoms.", "Electrons between the atoms, as in an electride, count as an atom's unless the density has a maximum there.", "The values leave out spin–orbit coupling.", "The remaining notes are on the crystal's structure and ground state.", "Without a U, r²SCAN can turn an insulating oxide or halide with moments into a metal.", "The magnetic orders were compared without spin–orbit coupling, which is strong on Ir, and can change which is lowest.", "r²SCAN can give a metal moments that are too large, or that the real one lacks, and can choose the wrong order."], "caution": "The crystal's structure or ground state is in some doubt; see the notes after the results.", "structure": {"cell": {"a": 5.464, "c": 5.582}, "sites": [["Ba", "1a", 0, 0, 0], ["In", "1d", "1/3", "2/3", 0.5], ["Ir", "1f", "2/3", "1/3", 0.5], ["O", "6l", 0.4004, 0.0349, 0.6965]], "relaxed_in": "r²SCAN", "starting_structure": "a calculated one from the Alexandria database"}, "values": {"mean_charges_e": {"Ba": 1.71, "In": 1.97, "Ir": 2.43, "O": -1.02}, "mean_basin_volumes_Å3": {"Ba": 26.2, "In": 12.2, "Ir": 10.2, "O": 15.8}}, "ground_state": {"method": "r²SCAN", "program": "our DFT code", "energy_above_hull_meV_per_atom": 123, "magnetic_order": "antiferromagnetic"}, "notes_on_the_results": {"notes": ["The remaining notes are on the crystal's structure and ground state.", "In its magnetic order, a distortion strains the crystal by up to 0.5% and shifts atoms by up to 0.03 Å, which is averaged out in the structure that is given.", "Spin–orbit coupling takes the ground state's density of states at the Fermi level from 0.62 to 0.40 per eV per atom. So large a change may come from a sharp peak, and is then unreliable."]}, "run_times": {"this_property": ["Our DFT code, r²SCAN single point with Bader charges (18 atoms, 384 k-points, spin-polarised): 82 s on 16 vCPUs (AMD EPYC)."]}}